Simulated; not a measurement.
{"formula": "Cs2OsCl5F", "space_group": "I4mm", "property": "altermagnetism and spin splitting", "method": {"name": "r²SCAN+rVV10", "program": "dft", "known_error": "Its classing of a given order agreed with a second analysis for all 137 antiferromagnets in our tests, so it is as sure as the calculated order and structure."}, "notes": ["In the calculated order, spins are opposed in all of the Os–Os pairs at 7.09 Å and in none at 7.17 Å. The real crystal's pattern can be another.", "The values leave out spin–orbit coupling.", "The remaining notes are on the crystal's structure and ground state.", "Without a U, the gap in r²SCAN+rVV10 of a compound with moments on an open d shell can be several times too narrow.", "With spin–orbit coupling a gap in r²SCAN+rVV10 is usually too narrow, so it needn't be nearer the real one than the gap without.", "The magnetic orders were compared without spin–orbit coupling, which is strong on Os, and can change which is lowest.", "r²SCAN+rVV10 can choose the wrong magnetic order, or give one to a crystal that really has none."], "caution": "The crystal's structure or ground state is in some doubt; see the notes after the results.", "values": {"is_altermagnet": false, "largest_spin_moment_within_a_sphere_μB": 0.92}, "structure": {"cell": {"a": 7.171, "c": 9.9}, "sites": [["Cs", "4b", 0, 0.5, 0], ["Os", "2a", 0, 0, 0.2459], ["Cl", "2a", 0, 0, 0.0132], ["Cl", "8c", 0.2325, 0.2325, 0.2509], ["F", "2a", 0, 0, 0.4396]], "relaxed_in": "r²SCAN+rVV10", "starting_structure": "a calculated one from the Alexandria database"}, "ground_state": {"method": "r²SCAN+rVV10", "program": "dft", "energy_above_hull_meV_per_atom": 5, "magnetic_order": "antiferromagnetic"}, "notes_on_the_results": {"notes": ["It isn't an altermagnet, since a translation takes one spin's atoms to the other's, which makes the two spins' bands the same at every k-point. None of the orders that were searched is one.", "The remaining notes are on the crystal's structure and ground state.", "By the formula's charges, its Os has four 5d electrons, and in an octahedron spin–orbit coupling usually leaves such an ion with no moment (J = 0). So the real crystal may well have no moments on Os, and no order of them. In our tests K₂OsBr₆ and Ba₂YIrO₆ kept their moments even with the coupling, though both are really non-magnetic (Warzanowski et al., doi:10.1103/PhysRevB.108.125120, 2023; and Hammerath et al., arXiv:1707.06027, 2017)."]}}